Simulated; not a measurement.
{"formula": "TiRh3", "space_group": "P6_3/mmc", "property": "Bader charges", "method": {"name": "r²SCAN, with Bader's analysis of the density", "program": "our DFT code", "known_error": "In our tests on over 100 crystals, our DFT code's and VASP's mean charges of an element differed by 0.01 e in the median, and by about 0.3 e at most, in perchlorates, where our DFT code's match a calculation with all the electrons."}, "notes": ["A Bader charge is not an oxidation state: in a salt it's usually smaller, and in an alloy it also counts how the atoms share the space.", "Our own script averages the atoms' charges, and gives any maximum of the density on a bond between two like atoms of a non-metal or metalloid to those atoms.", "Electrons between the atoms, as in an electride, count as an atom's unless the density has a maximum there."], "values": {"mean_charges_e": {"Ti": 1.56, "Rh": -0.52}, "mean_basin_volumes_Å3": {"Ti": 8.9, "Rh": 15.7}}, "structure": {"cell": {"a": 5.461, "c": 4.332}, "sites": [["Ti", "2c", "1/3", "2/3", 0.25], ["Rh", "6h", 0.8339, 0.6678, 0.25]], "relaxed_in": "r²SCAN", "starting_structure": "a calculated one from the Open Quantum Materials Database"}, "ground_state": {"method": "r²SCAN", "program": "our DFT code", "energy_above_hull_meV_per_atom": 23, "magnetic_order": "none"}, "notes_on_the_results": {"notes": ["The remaining notes are on the crystal's structure and ground state.", "The crystal lies 23 meV per atom above another structure of this formula, a measured one (COD 1537861) in space group Pm-3m."]}, "run_times": {"this_property": ["Our DFT code, r²SCAN single point with Bader charges (8 atoms, 972 k-points): 23 s on 4 vCPUs (Intel Xeon)."]}}